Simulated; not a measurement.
{"molecule": "Ta(GeH3)Cl4", "what": "The cross section and rate for the ionisation of tetrachloro(germyl)tantalum by electrons, with its polarisability, in the gas", "formula": "H3Cl4GeTa", "ligands": {"GeH3": "germyl"}, "about": "Each species is calculated as one molecule in vacuum, in its lowest form found. Molecules are chosen to fill series, and some have never been made.", "series": ["The ions of TaCl4X, in the gas"], "method": {"structure": "The lowest form found of the neutral, a singlet, from starts that the learned potential OrbMol-v2 proposed. It was relaxed in ωB97X-D3(BJ), in PySCF.", "cross_section": "The binary-encounter-Bethe (BEB) model of Kim and Rudd (Phys. Rev. A 50, 3954), a formula with no fitted constant, on the binding and kinetic energies of Hartree–Fock orbitals from PySCF 2.15.1. Those are in def2-TZVP. The level with the largest share (96%) of the orbital that ωB97X-D3(BJ)'s ion lacks is moved to ωB97M-V's vertical ionisation energy, as is any that lies above that, and the others keep Hartree–Fock's energies, which are often too deep. The rates depend strongly on those levels, so they're rougher than the peak. It's the total over all the ions that a collision gives, but leaves out excitation followed by autoionisation. Orbitals of like energies are listed together. Atoms beyond Ne have that basis uncontracted, and SBKJC core potentials, after Huo and Kim (Chem. Phys. Lett. 319, 576). Ionisation from those cores is left out.", "on_G₀W₀'s_levels": "The same sum, on ωB97X-D3(BJ)'s orbitals in that basis, with their binding energies from PySCF's G₀W₀ (density-fitted, by analytic continuation), and with no level moved. Each estimates a band of the photoelectron spectrum, without spin–orbit coupling, though beyond about 20 eV a real band often breaks up into satellites. Levels that DFT puts deeper than 40 eV only keep DFT's energies, and are marked so. A level's make-up is Löwdin's, in the free atoms' orbitals.", "dipole_and_polarisability": "ωB97M-V without its VV10 term, in PySCF, with all electrons in x2c-TZVPPall and diffuse functions. The polarisability is the electronic part alone, from the dipole in small static fields."}, "checks_against_measurements": ["On 1 measured peak cross section of a transition metal's compound, BEB on Hartree–Fock's levels is off by 0.30 Å² (2.0%), but that is too few to judge. BEB on G₀W₀'s levels is off by 9.7%.", "The rates, and the cross sections away from the peak, aren't checked.", "On 23 measured first photoelectron bands of transition metals' compounds (mostly closed shells), G₀W₀ is off by a mean of 0.25 eV (2.6%) and at most 0.7 eV, which passes the limit of 5% that was set beforehand. Their deeper levels aren't checked.", "On 16 measured polarisabilities (of hydrides, halides, three metallocenes and OsO4), ωB97M-V is off by a mean of 0.31 Å³ (3.6%), which passes the limit of 6% that was set beforehand, as do its trends. It had no case like this one, so this counts as unchecked."], "vertical_ionisation_energy_eV": {"ωB97M-V": 9.55, "PBE0-D3(BJ)": 9.38, "r²SCAN-D4": 9.26, "B2GP-PLYP-D3(BJ)": 9.47}, "Hartree–Fock_orbitals_[binding_eV,kinetic_eV,electrons]": [[10.4, 24.4, 2, "moved to the ionisation energy"], [12.3, 20.7, 2], [12.5, 24.6, 2], [12.8, 21.2, 2], [13.1, 22.4, 2], [13.2, 18.6, 2], [13.6, 21.8, 2], [14.1, 21.4, 4], [14.3, 24.1, 2], [14.7, 19.5, 2], [15.1, 20.9, 2], [15.1, 26.9, 2], [15.8, 27.0, 2], [16.2, 23.4, 2], [20.4, 9.4, 2], [29.9, 16.1, 6], [30.6, 14.6, 2], [53.0, 46.5, 6], [92.0, 36.1, 2]], "BEB_cross_section_Å²": {"10 eV": 0.0752, "12 eV": 0.428, "15 eV": 2.19, "20 eV": 7.31, "30 eV": 14.0, "50 eV": 19.1, "70 eV": 19.9, "100 eV": 19.1, "200 eV": 14.7, "500 eV": 8.46, "1000 eV": 5.08}, "its_peak": {"eV": 70, "Å²": 19.9}, "BEB_rate_coefficient_for_Maxwellian_electrons_m³_per_s": {"kT = 2 eV": {"value": 3.6e-16, "with_the_methods'_highest_and_lowest_ionisation_energies": [3.6e-16, 4e-16]}, "kT = 3 eV": {"value": 3.4e-15, "with_the_methods'_highest_and_lowest_ionisation_energies": [3.4e-15, 3.6e-15]}, "kT = 5 eV": {"value": 2.5e-14, "with_the_methods'_highest_and_lowest_ionisation_energies": [2.5e-14, 2.5e-14]}, "kT = 10 eV": {"value": 1.4e-13, "with_the_methods'_highest_and_lowest_ionisation_energies": [1.4e-13, 1.4e-13]}}, "on_G₀W₀'s_levels": {"G₀W₀_levels_[binding_eV,kinetic_eV,electrons,make-up]": [[9.6, 24.6, 2, "31% Ge 4p, 28% Cl 3p"], [11.5, 21.4, 2, "55% Cl 3p, 29% H 1s"], [11.6, 25.1, 2, "95% Cl 3p"], [11.9, 21.7, 2, "72% Cl 3p"], [12.2, 22.2, 2, "64% Cl 3p"], [12.3, 18.7, 2, "47% Cl 3p, 30% H 1s"], [12.4, 21.9, 2, "77% Cl 3p"], [13.0, 20.5, 2, "80% Cl 3p"], [13.1, 23.4, 4, "88% Cl 3p"], [13.6, 20.0, 2, "64% Cl 3p"], [13.8, 27.2, 2, "79% Cl 3p"], [13.9, 21.4, 2, "74% Cl 3p, 25% Ta 5d"], [14.4, 27.6, 2, "71% Cl 3p, 22% Ta 5d"], [14.8, 23.5, 2, "78% Cl 3p"], [18.4, 9.4, 2, "55% Ge 4s, 36% H 1s"], [25.0, 16.2, 6, "91% Cl 3s"], [25.6, 14.6, 2, "82% Cl 3s"], [47.8, 46.4, 6, "98% Ta 5p", "DFT's"], [82.3, 36.6, 2, "98% Ta 5s", "DFT's"]], "BEB_cross_section_Å²": {"10 eV": 0.0632, "12 eV": 0.513, "15 eV": 3.57, "20 eV": 9.55, "30 eV": 17.0, "50 eV": 22.3, "70 eV": 22.9, "100 eV": 21.7, "200 eV": 16.5, "500 eV": 9.4, "1000 eV": 5.62}, "its_peak": {"eV": 66, "Å²": 23.0}, "BEB_rate_coefficient_for_Maxwellian_electrons_m³_per_s": {"kT = 2 eV": 5.1e-16, "kT = 3 eV": 4.7e-15, "kT = 5 eV": 3.2e-14, "kT = 10 eV": 1.7e-13}, "agreement": "Its first level, at 9.62 eV, is 1% above ωB97M-V's vertical ionisation energy. Its peak is 15% above that on Hartree–Fock's levels, and its rate at kT = 3 eV is 38% above theirs."}, "in_ωB97M-V": {"dipole_moment_D": 0.27, "mean_polarisability_Å³": 20.3}, "atoms_in_ωB97X-D3(BJ)_Å": "Ta 0.000 0.000 0.000; Ge -1.230 -0.339 -2.315; H -2.453 0.591 -2.280; H -1.699 -1.771 -2.591; H -0.301 0.117 -3.448; Cl -1.258 0.771 1.725; Cl 2.221 -0.446 0.041; Cl -0.635 -2.186 0.304; Cl 0.249 2.081 -0.952", "run_times": ["ωB97X-D3(BJ) relaxations of a neutral species, with its vibrations, and its single points in four functionals and with spin–orbit coupling, and its ions at that structure, its Hartree–Fock orbitals and its dipole in small fields, in PySCF (9 atoms): 1,773 s on 8 vCPUs (AMD EPYC).", "ωB97X-D3(BJ) single points of a neutral and its cation, with the neutral's Hartree–Fock orbitals and G0W0 levels, in PySCF (9 atoms): 156 s on 8 vCPUs (Intel Xeon)."]}